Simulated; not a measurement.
{"formula": "Ac2ScInS6", "space_group": "P2_1/c", "property": "Bader charges", "method": {"name": "r²SCAN, with Bader's analysis of the density", "program": "our DFT code", "known_error": "In our tests on over 100 crystals, our DFT code's and VASP's mean charges of an element differed by 0.01 e in the median, and by about 0.3 e at most, in perchlorates, where our DFT code's match a calculation with all the electrons."}, "notes": ["A Bader charge is not an oxidation state: in a salt it's usually smaller, and in an alloy it also counts how the atoms share the space.", "Our own script averages the atoms' charges, and gives any maximum of the density on a bond between two like atoms of a non-metal or metalloid to those atoms.", "The values leave out spin–orbit coupling.", "The remaining notes are on the crystal's structure and ground state.", "The gap in r²SCAN is typically 20 to 30% too narrow, by our tests."], "values": {"mean_charges_e": {"Sc": 1.87, "In": 1.47, "Ac": 2.13, "S": -1.27}, "mean_basin_volumes_Å3": {"Sc": 10.1, "In": 14.7, "Ac": 24.2, "S": 28.4}}, "structure": {"cell": {"a": 6.761, "b": 7.35, "c": 11.872, "beta": 124.38}, "sites": [["Sc", "2a", 0, 0, 0], ["In", "2d", 0.5, 0, 0.5], ["Ac", "4e", 0.2815, 0.0904, 0.7514], ["S", "4e", 0.1417, 0.0232, 0.2488], ["S", "4e", 0.2359, 0.6928, 0.0532], ["S", "4e", 0.3623, 0.1877, 0.0515]], "relaxed_in": "r²SCAN", "starting_structure": "a calculated one from the Alexandria database"}, "ground_state": {"method": "r²SCAN", "program": "our DFT code", "energy_above_hull_meV_per_atom": 3, "magnetic_order": "none"}, "run_times": {"this_property": ["Our DFT code, r²SCAN single point with Bader charges (20 atoms, 90 k-points): 23 s on 16 vCPUs (Intel Xeon)."]}}